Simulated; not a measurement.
{"formula": "LaCoGa3", "space_group": "I4mm", "property": "plasma frequency and Fermi velocity", "method": {"name": "r²SCAN", "program": "The DFT code and BoltzTraP2 26.3.1", "known_error": "In our tests on 28 metals, its plasma frequencies missed the measured ones by 13% in the median and were mostly too high, most of all in the magnets Fe and FeSn, at 1.7 and 2.6 times the measured."}, "notes": ["BoltzTraP2 interpolated the bands from 511 irreducible k-points. The sums over the Fermi surface are at 300 K, without spin–orbit coupling, averaged over magnetic domains. The plasma frequency is Drude's, unscreened. All electrons are taken to have one mean free path λ, which isn't calculated. Correlations that make electrons heavier are left out.", "These are the figures of the magnetic order that is given, and can change much with that order.", "The remaining notes are on the crystal's structure and ground state.", "r²SCAN puts the magnetic metals Cr, Fe and Co too low in energy beside many of their compounds, so one that has been made can seem unstable, most of all where that element is among its competing phases.", "r²SCAN can give a metal moments that are too large, or that the real one lacks, and can choose the wrong order."], "structure": {"cell": {"a": 4.232, "c": 10.589}, "sites": [["La", "2a", 0, 0, 0], ["Co", "2a", 0, 0, 0.3763], ["Ga", "2a", 0, 0, 0.6042], ["Ga", "4b", 0, 0.5, 0.2591]], "relaxed_in": "r²SCAN", "starting_structure": "a calculated one from the Open Quantum Materials Database"}, "values": {"plasma_frequency_eV": 2.92, "rms_fermi_velocity_1e5_m_per_s": 4.46, "resistivity_times_mean_free_path_1e-16_ohm_m2": 27.5, "lowest_plasma_frequency_eV": 2.55, "highest_plasma_frequency_eV": 3.08, "resistivity_times_mean_free_path_along_best_axis_1e-16_ohm_m2": 25.1, "resistivity_times_mean_free_path_along_worst_axis_1e-16_ohm_m2": 34.1}, "ground_state": {"method": "r²SCAN", "program": "dft", "energy_above_hull_meV_per_atom": 66, "magnetic_order": "antiferromagnetic"}, "notes_on_the_results": {"notes": ["The plasma frequency is 3.08 eV in the ab plane and 2.55 along c, with a root mean square of 2.92. On their own k-mesh, these sums have 0.31 states per eV and atom at the Fermi level.", "The resistivity times λ is 25.1 × 10⁻¹⁶ Ω m² in the ab plane and 34.1 along c, with a harmonic mean of 27.5.", "The remaining notes are on the crystal's structure and ground state.", "Against the structure on which the magnetic orders were first compared, the lowest one's relaxation shifts atoms by up to 0.06 Å."]}, "run_times": {"this_property": ["r²SCAN single point with band energies, 5 runs (10 atoms, 560 k-points, spin-polarised): from 31 s (bands at 84 k-points) to 90 s (bands at 320 k-points) on 16 vCPUs (AMD EPYC), summing to 4.6 min.", "BoltzTraP2, band interpolation and Boltzmann transport, 3 runs (10 atoms, 10 bands): from 4 s (84 irreducible k-points) to 5 s (511 irreducible k-points) on 4 vCPUs (AMD EPYC), summing to 14 s.", "Together these used 75 vCPU-minutes."]}}